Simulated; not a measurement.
{"formula": "Na4Sc3NpS8", "space_group": "R-3m", "property": "magnetic ordering temperature, exchange couplings and magnons", "method": {"name": "r²SCAN linear response, with a classical Monte Carlo", "program": "The DFT code and UppASD 6.0.2", "known_error": "Our tests had too few crystals with such spins to give its error."}, "notes": ["These values belong to the calculated collinear order, which may well not be the real one, and another order would have others.", "The spins are turned slightly, with all the electrons free to relax, and the energy is mapped on E = −Σ J e·e over pairs of unit vectors, so a positive J favours parallel spins.", "The response is on a k-mesh of 49 points, with 332 empty bands and a smearing of 0.05 eV.", "The Curie–Weiss temperature is much rougher than an ordering temperature, and can have the wrong sign where couplings compete.", "With the same couplings, quantum spins S would have mean-field and Curie–Weiss temperatures (S + 1)/S times as large as these classical ones.", "The remaining notes are on the crystal's structure and ground state.", "A partly filled 5f shell has several states in r²SCAN, and a calculation can end in one that is up to 0.1 eV per atom above the lowest, with another gap and another ranking of the magnetic orders.", "The ground state's moments on neptunium are the spins alone, without the orbital moments that spin–orbit coupling brings. The real moments on neptunium, and their order, may be quite different, or they may vanish.", "r²SCAN puts the filled 5f levels of neptunium too high and the empty ones too low, so the real gap may be much wider than r²SCAN's.", "With spin–orbit coupling a gap in r²SCAN is usually too narrow, so it needn't be nearer the real one than the gap without.", "r²SCAN can choose the wrong magnetic order, or give one to a crystal that really has none."], "caution": "Some of these results are doubtful; see the notes after them.", "structure": {"cell": {"a": 7.701, "c": 19.728}, "sites": [["Na", "3a", 0, 0, 0], ["Na", "9e", 0.5, 0, 0], ["Sc", "9d", 0.5, 0, 0.5], ["Np", "3b", 0, 0, 0.5], ["S", "6c", 0, 0, 0.2387], ["S", "18h", 0.1585, 0.8415, 0.0927]], "relaxed_in": "r²SCAN", "starting_structure": "a calculated one from the Alexandria database"}, "values": {"neel_temperature_K": null}, "ground_state": {"method": "r²SCAN", "program": "dft", "energy_above_hull_meV_per_atom": 20, "magnetic_order": "antiferromagnetic", "kind_of_order_is_decided_in_this_method": false}, "notes_on_the_results": {"notes": ["Because of the f moments of Np, none of the figures below is given as a value.", "In this calculation it is an insulator. Its spins are Np 4.00 μB, with what they induce around them. Spin–orbit coupling is left out, and the functional describes the f moments of Np badly, so what follows may be far from the truth.", "The chief couplings in meV, each with the first atom's number of such neighbours and how their spins lie: Np–Np −0.56 (6 at 7.70 Å, parallel), −0.05 (6 at 7.94 Å, opposed).", "All of one atom's couplings add up to: Np −3.03 meV. In such a sum each counts as positive where it favours this order. The model fades them out between 7 and 14 Å, and each sum is of the faded ones, though the chief couplings are given whole. In the model, parallel spins lie 0.25 meV per spin above this order, with the structure held.", "Cooled in UppASD, the model ends in a spiral or canted state, 2.3 meV per spin below this order. In that state the Np–Np pairs at 7.70 Å that are parallel in this order have a mean cosine of −0.50, and the Np–Np pairs at 7.94 Å that are opposed in this order have a mean cosine of 0.00.", "In a classical Monte Carlo (UppASD) the cooled state orders at 1.0 K, against 6.4 K in mean field. That state isn't the collinear order that was calculated. Couplings from small turns may not hold so far from the calculated order, so they suggest only that turning some spins would lower it. In two directions or three the order has next to no stiffness against a slow twist, since its couplings are weak there, or cancel. The Monte Carlo's figure then rests on what little holds the order together, and on the shape of the sample that was simulated, so it isn't given as a value. Whether and where the real crystal orders would also depend on quantum fluctuations and on the anisotropy, which is left out. The Curie–Weiss temperature is −14 K for these classical spins.", "In our tests this response put near neighbours' couplings up to about 4 meV too far in favour of the order that it started from. With couplings as weak as these, that can decide whether the order is stable, and raise its temperature and its magnons' energies and speeds.", "The remaining notes are on the crystal's structure and ground state.", "The magnetic order is undecided, since the states that were compared may fill their orbitals differently."]}, "run_times": {"this_property": ["r²SCAN single point (32 atoms, 36 k-points, spin-polarised, light settings): 28 s on 16 vCPUs (AMD EPYC).", "r²SCAN single point with exchange couplings (32 atoms, 49 k-points, spin-polarised): 3.4 min on 32 vCPUs (Intel Xeon).", "UppASD, classical Heisenberg Monte Carlo temperature scan with the model's ground state (2 spins and 42 couplings per cell, supercells of some thousands of spins): 18 s on 16 vCPUs (AMD EPYC).", "Together these used 2.0 vCPU-hours."]}}